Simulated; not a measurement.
{"formula": "C16H20ClNO2", "space_group": "P-1", "property": "refractive index and optical absorption", "method": {"name": "r²SCAN+rVV10 by independent particles, moved to HSE06's gap, without excitons, local fields, phonons or spin–orbit coupling", "program": "dft", "known_error": "In our tests on three crystals of molecules or rare-gas atoms the refractive index was 6 to 9% too high, partly because their relaxed cells are denser than the measured ones."}, "notes": ["Local fields, which are strong in a molecule or a molecular ion, would lower the index most along its bonds, and can halve the birefringence, though they hardly changed a carbonate's.", "The onsets rest on HSE06's gap, which is too narrow in such crystals, and leave out excitons, which lower a real edge and so take back much of that error, or reverse it. In our two tests, that gap lay 0.3 and 0.4 eV above the measured edge of absorption.", "Coordinates of k are in the reciprocal axes of the conventional cell.", "The remaining notes are on the crystal's structure and ground state.", "In a crystal of molecules, the gap in r²SCAN+rVV10 was typically 35 to 45% narrower than by G₀W₀ in our tests."], "values": {"refractive_index_at_long_wavelengths": 1.71, "electronic_permittivity": 2.92, "refractive_index_at_589_nm": 1.74, "refractive_index_at_589_nm_by_polarisation": {"at 42° from c": 1.6, "at 29° from b": 1.77, "at 36° from a": 1.84}, "birefringence_at_long_wavelengths": 0.206, "birefringence_at_589_nm": 0.236, "abbe_number": 31, "onset_of_direct_absorption_at_1_per_μm_eV": 4.58, "onset_above_band_gap_eV": 0.02, "onset_of_direct_absorption_at_10_per_μm_eV": 4.58, "direct_absorption_at_589_nm_per_μm": 0, "efficiency_of_an_ideal_solar_cell_0.5_μm_thick_by_direct_absorption_percent": 0.0}, "structure": {"cell": {"a": 6.819, "b": 9.802, "c": 11.187, "alpha": 111.43, "beta": 99.32, "gamma": 93.09}, "sites": [["C", "2i", 0.017, 0.2297, 0.386], ["C", "2i", 0.0202, 0.5117, 0.7977], ["C", "2i", 0.0305, 0.8601, 0.8659], ["C", "2i", 0.0459, 0.7347, 0.736], ["C", "2i", 0.0702, 0.406, 0.2702], ["C", "2i", 0.0792, 0.62, 0.2067], ["C", "2i", 0.1244, 0.8932, 0.6079], ["C", "2i", 0.1822, 0.8325, 0.9692], ["C", "2i", 0.2256, 0.5636, 0.8826], ["C", "2i", 0.2737, 0.6596, 0.2735], ["C", "2i", 0.2708, 0.4491, 0.3371], ["C", "2i", 0.2701, 0.7188, 0.7597], ["C", "2i", 0.3422, 0.8631, 0.6278], ["C", "2i", 0.3692, 0.5729, 0.333], ["C", "2i", 0.4037, 0.8469, 0.7587], ["C", "2i", 0.4088, 0.2375, 0.6444], ["H", "2i", 0.002, 0.6852, 0.1581], ["H", "2i", 0.0234, 0.3304, 0.4731], ["H", "2i", 0.07, 0.9687, 0.8642], ["H", "2i", 0.0809, 0.9014, 0.5123], ["H", "2i", 0.1193, 0.1471, 0.1129], ["H", "2i", 0.11, 0.9999, 0.6826], ["H", "2i", 0.1108, 0.7927, 0.0325], ["H", "2i", 0.1692, 0.199, 0.3892], ["H", "2i", 0.2258, 0.5671, 0.9814], ["H", "2i", 0.2902, 0.9289, 0.029], ["H", "2i", 0.3034, 0.6136, 0.6921], ["H", "2i", 0.3373, 0.4921, 0.8449], ["H", "2i", 0.3449, 0.3884, 0.3912], ["H", "2i", 0.3084, 0.2576, 0.7145], ["H", "2i", 0.3592, 0.7609, 0.5488], ["H", "2i", 0.351, 0.1404, 0.5553], ["H", "2i", 0.389, 0.9501, 0.8376], ["H", "2i", 0.4424, 0.9516, 0.624], ["H", "2i", 0.4505, 0.7368, 0.9422], ["H", "2i", 0.4401, 0.1739, 0.2252], ["O", "2i", 0.3993, 0.7834, 0.2955], ["O", "2i", 0.4373, 0.3641, 0.6097], ["N", "2i", 0.2981, 0.7139, 0.8935], ["Cl", "2i", 0.2917, 0.2318, 0.9464]], "relaxed_in": "r²SCAN+rVV10", "starting_structure": "a measured one from the Crystallography Open Database"}, "ground_state": {"method": "r²SCAN+rVV10", "program": "dft", "energy_above_hull_meV_per_atom": 171, "magnetic_order": "none"}, "notes_on_the_results": {"notes": ["Every transition is moved up by 0.86 eV, which makes the least direct gap 4.58 eV, as in HSE06. The band gap in HSE06 is 4.56 eV, and without phonons nothing is absorbed between the two.", "The transition across r²SCAN+rVV10's least direct gap, at a point near k = (0, 0.42, −0.56), is allowed: its Kane energy 2|p|²/m is 1.13 eV, as a mean over polarisations. That is summed over the 2 transitions within about 0.03 eV of the lowest.", "Some polarisation reaches 1 per μm at 4.58 eV, and each has done so by 5.06 eV. But they don't all reach it at once until 5.71 eV.", "Up to 12 eV, the mean ε₂, smoothed by 0.1 eV, has peaks of 2.1 at 4.8 eV, 1.6 at 5.2 eV, 1.6 at 6.0 eV and 2.4 at 6.4 eV.", "The remaining notes are on the crystal's structure and ground state.", "Its volume ends 5% smaller than in the measured structure from which it began. The calculation leaves out thermal and zero-point expansion."]}, "run_times": {"this_property": ["HSE06 single point with band energies (80 atoms, 12 k-points, bands at 7 k-points): 59 s on 32 vCPUs (Intel Xeon).", "r²SCAN+rVV10 single point with independent-particle optics (80 atoms, 30 k-points, 285 bands, k·p interpolation between the k-points): 71 s on 16 vCPUs (Intel Xeon).", "r²SCAN+rVV10 single point with independent-particle optics (80 atoms, 30 k-points, 1 k-point for the optics, 115 empty bands): 25 s on 16 vCPUs (AMD EPYC).", "Together these used 57 vCPU-minutes."]}}